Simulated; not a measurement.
{"formula": "Mo", "space_group": "Pm-3n", "property": "orbital make-up of the electronic states", "method": {"name": "r²SCAN, with Löwdin's projections of the states", "program": "our DFT code", "known_error": "In our tests on 61 crystals, our DFT code and VASP agreed within 0.05 eV on a centre and 1 point on a share nine times in ten, but another choice of orbitals often changes a share by 10 to 60% of itself, and typically moves a centre by 0.1 eV, or by 0.3 for an early metal's d and 0.7 for a metal's p."}, "notes": ["Our DFT code projects the states on free atoms' orbitals, made orthogonal by Löwdin's method, and our own script averages over energy, so counts and shares are approximate.", "A shell's centre is the mean energy of the middle 80% of its filled states, over all its element's atoms, and its marks are the means around their 10% and 90% points. Its count includes its share of the bonds, so a formally empty shell has one too.", "Energies are from the Fermi level, and states are counted down to −17 eV. A shell may have gaps between its marks, so its centre is a mean and needn't be a level. Weight in a distant band can pull a mark far out, and the centre too.", "Densities of states are of both spins, and are converged to about 5%, except beside narrow peaks and in dips. Those at the Fermi level are averaged over about 0.1 eV, so beside a steep edge they take in its tail.", "The rest of the states lies in shells that aren't named, such as most elements' outer s, or in no orbital, as between the atoms. Most metals' empty p shells aren't projected on, so their neighbours' counts and shares take in part of that weight."], "caution": "The crystal's structure or ground state is in some doubt; see the notes after the results.", "structure": {"cell": {"a": 5.027}, "sites": [["Mo", "2a", 0, 0, 0], ["Mo", "6c", 0.25, 0, 0.5]], "relaxed_in": "r²SCAN", "starting_structure": "a calculated one from the Alexandria database"}, "values": {"filled_shells": {"Mo 4d": {"electrons_per_atom": 5.1, "centre_eV": -2.68, "lower_mark_eV": -4.6, "upper_mark_eV": -0.8}}, "states_at_the_fermi_level_per_eV_per_atom": 0.52, "mean_states_per_eV_per_atom_in_ranges_from_the_fermi_level": {"−1.5 to 0 eV": 0.95, "−0.3 to 0 eV": 0.5, "0 to 0.3 eV": 0.6, "0 to 1.5 eV": 0.91}, "shares_at_the_fermi_level_percent": {"Mo 4d": 91, "the rest": 9}, "states_at_the_fermi_level_per_eV_per_atom_of_its_element": {"Mo 4d": 0.47}}, "ground_state": {"method": "r²SCAN", "program": "our DFT code", "energy_above_hull_meV_per_atom": 111, "magnetic_order": "none"}, "notes_on_the_results": {"notes": ["Within 1.5 eV of the Fermi level the density of states, per eV and atom and averaged over about 0.1 eV, is highest (1.49) at −1.35 eV. It stays above half of that from −2.18 to −0.53 eV, which reaches beyond those 1.5 eV. Within 1.5 eV of the Fermi level it is lowest (0.49) at −0.10 eV.", "The remaining notes are on the crystal's structure and ground state.", "Another structure of this formula, a measured one (COD 4001313) in space group Im-3m, lies 109 meV per atom below the crystal."]}, "run_times": {"this_property": ["Our DFT code, r²SCAN single point with density of states (8 atoms, 7×7×7 k-mesh, 13×13×13 k-mesh for the density of states): 16 s on 4 vCPUs (AMD EPYC)."]}}